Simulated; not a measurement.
{"formula": "ScCmO4", "space_group": "P4/mmm", "property": "optical response and colour of a metal", "method": {"name": "r²SCAN", "program": "dft", "known_error": "In our tests on 21 metals, its reflectance near 633 nm missed the measured one by 4 percentage points in the median, but by 19 to 28 in copper, TiN and AuAl₂, and in an earlier test by 38 in VN."}, "notes": ["The spectrum is that of independent particles, without local fields or spin–orbit coupling. The free electrons' damping isn't calculated, but taken as 0.1 eV. The transitions between bands are smeared by 0.1 eV, and their lifetimes, which would smooth peaks and dips, are left out.", "A reflectance is a flat surface's at normal incidence, and the colour is that of its mirror reflection in daylight. They and ε are means over polarisations. The film is free-standing and has that mean ε, and the sunlight is AM1.5G. The sphere is far smaller than the wavelength, and a value for a range is a mean over photon energy. The dip is the lowest clear local minimum from 390 to 750 nm, and its place is only rough.", "These are the figures of the magnetic order that is given, and can change much with that order. The plasma energy and colour can be far off if the moments are false. Correlation, which makes the electrons of a narrow f band heavier, is left out, so the real plasma energies are probably lower. r²SCAN misplaces the f levels of Cm, so the transitions from or to them are unreliable.", "The lowest plasmon is taken as the first energy at which ε₁ rises through zero with an ε₂ under 2, or under 5 if that zero is sharp. The strongest peak of energy loss can lie far higher. Over 8 eV ε₁ often grazes zero, so the plasmon can be many eV wide, and another zero could have counted. Its energy hasn't been tested against measurement.", "The remaining notes are on the crystal's structure and ground state.", "Nearly all the compounds of Cm from which the hull is built are copies of like elements' compounds, so a missing competing phase is likelier than usual.", "A partly filled 5f shell has several states in r²SCAN, and a calculation can end in one that is up to 0.1 eV per atom above the lowest, with another gap and another ranking of the magnetic orders.", "The ground state's moments on curium are the spins alone, without the orbital moments that spin–orbit coupling brings. The real moments on curium, and their order, may be quite different, or they may vanish.", "r²SCAN can choose the wrong magnetic order in a metal."], "caution": "The crystal's structure or ground state is in some doubt; see the notes after the results.", "values": {"unscreened_plasma_energy_of_free_electrons_eV": 2.78, "least_unscreened_plasma_energy_over_polarisations_eV": 2.63, "polarisation_of_plasmon_and_onset": "along c", "lowest_plasmon_eV": 8.28, "interband_onset_eV": null, "reflectance_percent": {"450 nm": 17, "550 nm": 23, "633 nm": 26, "650 nm": 27}, "permittivity_at_633_nm": {"ε1": 1.8, "ε2": 5.5}, "dip_in_reflectance": {"wavelength_nm": 410, "reflectance_percent": 13}, "interband_ε2": {"0.5 eV": 13, "0.75 eV": 8.4, "1 eV": 6.2, "1.25 eV": 6.0, "1.5 eV": 5.1, "2 eV": 5.0, "3 eV": 2.1, "5 eV": 2.8}, "colour_CIELAB": {"L*": 55, "a*": 2, "b*": 13, "C*": 13}, "sunlight_absorbed_by_an_opaque_piece_percent": 69, "daylight_through_a_10_nm_film_percent": 64, "width_of_hyperbolic_range_eV": 0.0, "absorption_of_a_small_sphere_in_water_um2_per_um3": {"400 to 700 nm": 18, "700 to 1350 nm": 14}, "mean_interband_ε2_from_800_to_2500_nm": 7.5}, "structure": {"cell": {"a": 3.683, "c": 5.168}, "sites": [["Sc", "1a", 0, 0, 0], ["Cm", "1d", 0.5, 0.5, 0.5], ["O", "4i", 0, 0.5, 0.2439]], "relaxed_in": "r²SCAN", "starting_structure": "a guess, made by putting other elements into a structure that a learned potential had relaxed, and scaling its cell"}, "ground_state": {"method": "r²SCAN", "program": "dft", "energy_above_hull_meV_per_atom": 163, "magnetic_order": "ferromagnetic"}, "notes_on_the_results": {"notes": ["The free electrons' plasma energy is 2.78 eV (2.6 across c and 3.1 along c). The plasmon is given for light polarised along c, where the crystal conducts best. That polarisation's ε₁ first rises through zero at 0.94 eV, but with an ε₂ of 3.6 that is too damped to count as a plasmon. With such a loss a zero counts only if its width is under a fifth of its energy, and this one's width is 0.22 eV, which depends on the assumed damping. The lowest zero that is sharp, or has little loss, is the plasmon at 8.28 eV.", "Up to 8 eV, the mean ε₂ of the transitions between bands has local peaks of 13 at 0.6 eV, 6.3 at 1.9 eV and 5.1 at 4.2 eV. For light polarised along c, the ε₂ of the transitions between bands is already over 1 at 0.3 eV, the lowest energy that is looked at, so no onset is given. A clear window, in which it stays under 1 just above the plasmon, is looked for only where the plasmon lies under 5 eV.", "At 633 nm, by axis, ε is 1.5 + 7.0i across c and 2.4 + 2.6i along c. Depending on the polarisation, it reflects 32% across c and 14% along c, a contrast of 19 points by the unrounded values.", "Between 0.5 and 5 eV, a small sphere of it in water absorbs with its most prominent peak at 4.64 eV, where its cross-section for each volume is 44 μm² per μm³ and ε is 1.7 + 3.6i for the polarisation that absorbs most. The sphere's plasmon needs ε₁ near −3.5 and a small ε₂.", "From 0.95 eV to 1.29 eV, ε₁ is negative for one polarisation and positive for another, and that is the widest of several such stretches. But to count as hyperbolic it has to be larger in size than ε₂ in both, and no such range is 0.05 eV wide. Within that stretch it comes nearest at 0.99 eV, where ε is −2.6 + 8.4i across c and 1.4 + 4.2i along c.", "The remaining notes are on the crystal's structure and ground state.", "r²SCAN puts the filled 5f levels of curium too high and the empty ones too low, which can close a gap, and then makes its magnetic order unreliable. Such salts are usually insulators, so the real crystal may well have a gap."]}, "run_times": {"this_property": ["r²SCAN single point with independent-particle optics (6 atoms, 1,568 k-points, 41 empty bands, k·p interpolation between the k-points, spin-polarised): 72 min on 4 vCPUs (Intel Xeon)."]}}